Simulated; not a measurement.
{"formula": "Sc5CN4", "space_group": "I4/m", "property": "plasma frequency and Fermi velocity", "method": {"name": "r²SCAN", "program": "The DFT code and BoltzTraP2 26.3.1", "known_error": "In our tests on 28 metals, its plasma frequencies missed the measured ones by 13% in the median and were mostly too high, most of all in the magnets Fe and FeSn, at 1.7 and 2.6 times the measured."}, "notes": ["BoltzTraP2 interpolated the bands from 282 irreducible k-points. The sums over the Fermi surface are at 300 K, without spin–orbit coupling. The plasma frequency is Drude's, unscreened. All electrons are taken to have one mean free path λ, which isn't calculated. Correlations that make electrons heavier are left out."], "values": {"plasma_frequency_eV": 3.33, "rms_fermi_velocity_1e5_m_per_s": 4.16, "resistivity_times_mean_free_path_1e-16_ohm_m2": 20.1, "lowest_plasma_frequency_eV": 2.71, "highest_plasma_frequency_eV": 4.32, "resistivity_times_mean_free_path_along_best_axis_1e-16_ohm_m2": 11.6, "resistivity_times_mean_free_path_along_worst_axis_1e-16_ohm_m2": 31.9}, "structure": {"cell": {"a": 7.188, "c": 4.508}, "sites": [["Sc", "2a", 0, 0, 0], ["Sc", "8h", 0.1954, 0.3963, 0], ["C", "2b", 0, 0, 0.5], ["N", "8h", 0.0993, 0.6993, 0]], "relaxed_in": "r²SCAN", "starting_structure": "a calculated one from the Alexandria database"}, "ground_state": {"method": "r²SCAN", "program": "dft", "energy_above_hull_meV_per_atom": 100, "magnetic_order": "none"}, "notes_on_the_results": {"notes": ["The plasma frequency is 2.71 eV in the ab plane and 4.32 along c, with a root mean square of 3.33. On their own k-mesh, these sums have 0.29 states per eV and atom at the Fermi level.", "The resistivity times λ is 31.9 × 10⁻¹⁶ Ω m² in the ab plane and 11.6 along c, with a harmonic mean of 20.1."]}, "run_times": {"this_property": ["r²SCAN single point with band energies (10 atoms, 384 k-points, bands at 94 k-points): 13 s on 4 vCPUs (AMD EPYC).", "r²SCAN single point with band energies, 2 runs (10 atoms, 384 k-points): 10 s (bands at 320 k-points) and 12 s (bands at 282 k-points) on 16 vCPUs (AMD EPYC).", "BoltzTraP2, band interpolation and Boltzmann transport, 2 runs (10 atoms, 3 bands): 3 s (94 irreducible k-points) and 4 s (282 irreducible k-points) on 4 vCPUs (Intel Xeon).", "Together these used 7.2 vCPU-minutes."]}}